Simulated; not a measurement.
{"formula": "MgTe", "space_group": "P6_3mc", "property": "barrier to an ion's migration", "of": {"ion": "Mg", "charge": 2, "mechanism": "vacancy", "path": "the easiest"}, "method": {"name": "r²SCAN+rVV10 in a supercell, on paths from nudged elastic bands in the learned potential PET-MAD", "program": "The DFT code, with UPET 0.3.1 and ASE 3.30 for the paths", "known_error": "For doubly charged ions in crystals without moments we have compared only four barriers with measurements, which plain r²SCAN missed by 0.1 to 0.3 eV, three of them too low."}, "notes": ["The barrier is the least energy, above the lowest form of one isolated vacancy, at which the hops that were found join into an endless path. The energy to make the vacancy, its binding to other defects, and zero-point motion are left out.", "The supercell has 48 atoms and repeats every 11.8 Å, with the crystal's lattice held. The vacancy is made by removing Mg²⁺, against a uniform background charge, so no polaron goes with it.", "The potential's own values and the size corrections come from structures that the learned potential PET-MAD relaxed and DFT didn't. The potential was trained on r²SCAN, and has no notion of charge.", "Each energy has its own size correction, for the strain between the defect and its periodic copies, which the potential finds in a cell of 192 atoms. By a sum over point charges, the charge's interaction with its copies makes the barrier too high by about 0.5 eV divided by the static permittivity, which wasn't calculated.", "The search follows a limited number of forms and hops, and can miss a lower path.", "Fixed settings of the search for hops, unless a run says otherwise: BFGS relaxes the defect's forms to 0.015 eV/Å or for 150 steps, whichever comes first. A band starts with 5 to 9 images between its ends, and has springs of 1 eV/Å² and the improved tangent. FIRE moves it to 0.3 eV/Å or for 25 steps, and then, with its top image climbing and looser limits for the others, to 0.04 eV/Å or for 80 steps. A band that passes a resting place is split there. A top image that hasn't settled is then moved on its own, by BFGS. A hop is given up if its ends relax to other places, if over 0.12 eV/Å is left on its top image, or if an atom jumps over 2.2 Å between images. In a larger cell BFGS relaxes each form and saddle to 0.01 eV/Å or for 110 steps, with a saddle kept from moving along its band. Any band still running 120 minutes into the search is stopped, and so is any relaxation at 180 minutes.", "Fixed settings of DFT's correction of a hop: it takes up to 10 quasi-Newton steps, which start from the potential's force constants and move no atom over 0.2 Å. They end once the next is predicted to change the energy by under 0.02 eV, or 0.06 after the last that is allowed, and that change is added. A saddle whose first forces reach 0.15 eV/Å (rms) is also tested by a step off it.", "The values leave out spin–orbit coupling.", "The remaining notes are on the crystal's structure and ground state.", "The gap in r²SCAN+rVV10 is typically 20 to 30% too narrow, by our tests.", "With spin–orbit coupling a gap in r²SCAN+rVV10 is usually too narrow, so it needn't be nearer the real one than the gap without."], "structure": {"cell": {"a": 4.559, "c": 7.426}, "sites": [["Mg", "2b", "1/3", "2/3", 0], ["Te", "2b", "1/3", "2/3", 0.3762]], "relaxed_in": "r²SCAN+rVV10", "starting_structure": "a measured one from the Crystallography Open Database"}, "values": {"barrier_eV": 0.71, "path_crosses_the_crystal": "in the ab plane", "hops_calculated_in_DFT": [{"between": "two Mg sites", "length_Å": 4.56, "direction": "along a", "saddle_above_the_lowest_form_eV": 0.71}], "neighbours_of_the_moving_ion": {"at_the_limiting_saddle": "5 Te at 2.69 to 3.10 Å and 2 Mg at 3.54 to 3.86 Å", "nearest_other_atom_there": "Te at 3.98 Å", "nearest_Te_there_had_they_not_moved": "2.49 to 3.35 Å", "nearest_Te_when_it_is_on_its_lattice_site": "4 at 2.79 Å"}, "size_correction_in_the_barrier_eV": 0.0, "by_the_learned_potential_alone": {"barrier_eV": 0.81, "energies_along_the_limiting_hop_without_size_correction_eV": [0.0, 0.14, 0.49, 0.72, 0.8, 0.81, 0.8, 0.72, 0.5, 0.15, 0.0], "limiting_hop_bows_by_Å": 0.9}}, "ground_state": {"method": "r²SCAN+rVV10", "program": "dft", "energy_above_hull_meV_per_atom": 0, "magnetic_order": "none"}, "notes_on_the_results": {"notes": ["On the potential's vacancy and saddle, r²SCAN+rVV10 found forces of 0.06 eV/Å (rms). Relaxing them in r²SCAN+rVV10 moved atoms by up to 0.09 Å. That took 1 step for the vacancy and 1 step for the saddle.", "Joining hops into one network in all three directions takes 1.01 eV, by a calculation that rests partly on structures which only the potential relaxed.", "In the supercell the potential has 0.81 eV for the saddle that limits its own easiest path, and on the same structures, with no atom moved, a second potential, PET-OMat, has 0.67 eV."]}, "run_times": {"this_property": ["The learned potential PET-MAD, relaxations and nudged elastic bands for a vacancy's hops (47 atoms, at least 2 paths, minima and saddles relaxed again with 191 atoms): 94 s on 16 vCPUs (Intel Xeon).", "The learned potential PET-MAD, finite-difference Hessian to precondition DFT's steps, 2 runs (47 atoms): 32 s each on 4 vCPUs (AMD EPYC).", "r²SCAN+rVV10 single point, 4 runs (47 atoms, 1 k-point, charged cell): 93 s to 2.0 min each on 4 vCPUs (AMD EPYC), summing to 7.3 min.", "Together these used 59 vCPU-minutes."]}}